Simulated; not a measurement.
{"material": "Hf0.5Zr0.5O2 with uncompensated vacancies on 6.25% of the O sites, stress-free", "wanted": "its permittivity, stiffness and piezoelectric constants", "series": ["Hf0.5Zr0.5O2 with n uncompensated anion vacancies, in a cell of 32 formula units, stress-free: the number n changes", "Fluorite oxides with 4 uncompensated anion vacancies, in a cell of 32 formula units, stress-free: the host changes"], "method": "Plane-wave PAW DFT in our DFT code, at 0 K, in a neutral periodic cell of 32 formula units, Hf16Zr16O60, with a smooth cutoff centred at 570 eV (510 in HSE06). Structures were searched with the learned potential PET-MAD, and relaxed on the forces of r²SCAN+rVV10. The cations are in one fixed quasi-random arrangement. Vacancies and guest anions are on the lowest sites that a search of each stress-free phase found. The search for the tetragonal phase leans against forms in which Hf and Zr lose their eighth bond, so such a form can lie lower. The cell's edges are relaxed and its angles held, but for the monoclinic one. Values in r²SCAN, PBEsol, LDA and HSE06 are each relaxed again in that functional, on its own lattice. Gaps are between the last filled and the first empty level on four k-points that include Γ, after a search for lower electronic states. Optical permittivities and Born charges are by perturbation theory, on k-points that our DFT code refines. The ions' harmonic response, the stiffness and the Berry phases are by finite differences on the k-point (¼, ¼, ¼), and in HSE06 on those four points.", "definitions": "Permittivities are relative and at fixed strain, stiffnesses are at fixed field, and piezoelectric constants are the proper ones. All are those of one domain, with no part from moving walls, hopping defects or a change of phase. Axes 1, 2 and 3 are x, y and z, which lie along or near each cell's a, b and c. In the polar phase a is the long axis, and c points along the polarisation as counted from the fluorite structure. The tetragonal phase has a cell like the fluorite's, and its fourfold axis is that of its largest shift, which is usually a. d33f is along c, with the plane across it clamped. A mean is a third of the trace. The effective polar frequency is that at which one vibration with all the Born charges' strength would give the ions' part of the permittivity. The shifts are means along axis 3, for a field or a strain along it, and linearity is tested only there. Coordinations are Hoppe's effective ones.", "known_errors": ["Mean errors of r²SCAN+rVV10 against measurements at room temperature, with marks that were set beforehand: monoclinic and polar fluorites' static permittivity, 17% on 4 values (mark 25%); bulk yttria-stabilised zirconia's static permittivity, 21% on 4 values (mark 20%) and 44% on 1 change with doping, which misses; doped tetragonal and cubic films' static permittivity, 41% on 6 values (mark 25%), which misses; yttria-stabilised zirconia's optical permittivity, 9% on 1 value (mark 10%).", "For HfO2 and its alloys alone, the sizes were off by these amounts: static permittivity −31 to +145% (8 values).", "For ZrO2 and its alloys alone, the sizes were off by these amounts: static permittivity −11 to +27% (6 values); optical permittivity +9% (1 value).", "Laboratories differ by up to about half on these permittivities. Stiffnesses, piezoelectric constants, strained films and uncompensated vacancies weren't checked against measurements.", "Against denser k-meshes, in one or two doped cells, the semilocal permittivities, stiffnesses and e33 moved by 0.2% at most, and the shears' e by under 2%, but the one k-point splits tetragonal HfO2's two equal principal values by up to 6%.", "In 16 polar cells VASP, along our DFT code's patterns of shifts, differed on average by 2.9% in the ions' part of ε33, 3.7% in e33 and 0.6% in C33.", "In 3 doped hafnias, the standard deviation between two or three quasi-random arrangements was 0 to 2% in the monoclinic phase's mean static permittivity, 1 to 5% in the polar one's, 18 to 39% in the tetragonal one's and 7 to 43% in e33.", "In 5 doped zirconias, the standard deviation between two or three quasi-random arrangements was 0 to 1% in the monoclinic phase's mean static permittivity, 1 to 10% in the polar one's, 2 to 7% in the tetragonal one's and 3 to 32% in e33."], "phases": {"polar orthorhombic (Pca2₁)": {"mean_static_permittivity": {"r²SCAN+rVV10": 22.9, "r²SCAN": 23.5, "PBEsol": 24.1, "LDA": 22.9, "HSE06": 22.5}, "static_permittivity_11_22_33": {"r²SCAN+rVV10": [20.6, 24.6, 23.5], "r²SCAN": [21.0, 25.4, 24.2], "PBEsol": [21.9, 26.3, 24.1], "LDA": [20.9, 24.9, 22.8], "HSE06": [20.0, 24.2, 23.4]}, "mean_optical_permittivity": {"r²SCAN+rVV10": 5.74, "r²SCAN": 5.72, "PBEsol": 6.36, "LDA": 6.41, "HSE06": 5.27}, "e33_C_per_m2": {"r²SCAN+rVV10": -2.21, "r²SCAN": -1.98, "PBEsol": -2.11, "LDA": -2.4, "HSE06": -1.88}, "e31_C_per_m2": {"r²SCAN+rVV10": -1.3, "r²SCAN": -1.45, "PBEsol": -1.2, "LDA": -1.04, "HSE06": -1.51}, "e32_C_per_m2": {"r²SCAN+rVV10": -1.55, "r²SCAN": -1.51, "PBEsol": -1.46, "LDA": -1.45, "HSE06": -1.46}, "e15_C_per_m2": {"r²SCAN+rVV10": -0.19, "r²SCAN": -0.23, "PBEsol": -0.19, "LDA": -0.15, "HSE06": -0.25}, "e24_C_per_m2": {"r²SCAN+rVV10": 0.66, "r²SCAN": 0.67, "PBEsol": 0.71, "LDA": 0.72, "HSE06": 0.59}, "d33_pm_per_V": {"r²SCAN+rVV10": -6.2, "r²SCAN": -4.9, "PBEsol": -6.2, "LDA": -7.8, "HSE06": -4.3}, "d31_pm_per_V": {"r²SCAN+rVV10": -0.9, "r²SCAN": -1.8, "PBEsol": -0.6, "LDA": 0.5, "HSE06": -2.3}, "d32_pm_per_V": {"r²SCAN+rVV10": -1.9, "r²SCAN": -1.8, "PBEsol": -1.9, "LDA": -1.7, "HSE06": -1.6}, "d15_pm_per_V": {"r²SCAN+rVV10": -2.0, "r²SCAN": -2.6, "PBEsol": -2.1, "LDA": -1.5, "HSE06": -2.8}, "d24_pm_per_V": {"r²SCAN+rVV10": 7.2, "r²SCAN": 7.4, "PBEsol": 8.4, "LDA": 8.0, "HSE06": 6.3}, "d33f_pm_per_V": {"r²SCAN+rVV10": -7.18, "r²SCAN": -6.18, "PBEsol": -7.18, "LDA": -8.27, "HSE06": -5.55}, "C11_C22_C33_GPa": {"r²SCAN+rVV10": [376, 370, 309], "r²SCAN": [362, 370, 322], "PBEsol": [362, 353, 295], "LDA": [389, 368, 290], "HSE06": [361, 382, 338]}, "C23_C13_C12_GPa": {"r²SCAN+rVV10": [114, 110, 155], "r²SCAN": [115, 106, 147], "PBEsol": [113, 110, 152], "LDA": [118, 122, 169], "HSE06": [118, 103, 144]}, "C44_C55_C66_GPa": {"r²SCAN+rVV10": [92, 95, 134], "r²SCAN": [90, 89, 129], "PBEsol": [85, 89, 127], "LDA": [90, 98, 137], "HSE06": [93, 88, 130]}, "Hill_bulk_and_shear_moduli_GPa": {"r²SCAN+rVV10": [200, 108], "r²SCAN": [198, 106], "PBEsol": [194, 102], "LDA": [204, 106], "HSE06": [201, 108]}, "gap_eV": {"r²SCAN+rVV10": 1.58, "r²SCAN": 1.55, "PBEsol": 1.26, "LDA": 1.25, "HSE06": 2.13}, "lattice_constants_A": {"r²SCAN+rVV10": [5.246, 5.043, 5.02], "r²SCAN": [5.259, 5.054, 5.038], "PBEsol": [5.237, 5.037, 5.011], "LDA": [5.195, 5.0, 4.963], "HSE06": [5.248, 5.048, 5.037]}, "what_explains_them_in_r²SCAN+rVV10": {"volume_per_cation_site_A3": 33.19, "density_g_per_cm3": 8.247, "by_element": {"Hf": {"coordination": 6.6, "bond_A": 2.13, "bader_charge_e": 2.69, "mean_born_charge_e": 5.32, "shift_against_O_pm_per_MV_per_cm": 0.73, "shift_against_O_pm_per_percent_of_strain": -1.45}, "Zr": {"coordination": 6.0, "bond_A": 2.136, "bader_charge_e": 2.42, "mean_born_charge_e": 4.92, "shift_against_O_pm_per_MV_per_cm": 0.79, "shift_against_O_pm_per_percent_of_strain": -1.67}, "O": {"coordination": 3.4, "bond_A": 2.131, "bader_charge_e": -1.36, "mean_born_charge_e": -2.73}}, "anions'_mean_polar_shift_A": 0.326, "vacancies'_and_guest_anions'_sites": [{"what": "anion vacancy", "bonded_sites": ["Hf", "Zr", "Zr", "Zr"], "nearest_vacancy_A": 3.5}, {"what": "anion vacancy", "bonded_sites": ["Zr", "Zr", "Zr", "Zr"], "nearest_vacancy_A": 3.5}, {"what": "anion vacancy", "bonded_sites": ["Hf", "Zr", "Zr", "Zr"], "nearest_vacancy_A": 3.5}, {"what": "anion vacancy", "bonded_sites": ["Hf", "Zr", "Zr", "Zr"], "nearest_vacancy_A": 3.5}], "effective_polar_frequency_per_cm": 320, "ions'_part_of_the_permittivity_33": {"linear": 18.0, "between fields of ±1 MV/cm": 18.0}, "with_the_ions_clamped": {"e33_C_per_m2": 0.65, "C33_GPa": 400}, "ions'_part_of_e33_C_per_m2": {"linear": -2.86, "between strains of ±0.5%": -2.87}}}, "tetragonal (P4₂/nmc)": {"mean_static_permittivity": {"r²SCAN+rVV10": 61.2, "r²SCAN": 72.6, "PBEsol": 68.2, "LDA": 49.5, "HSE06": 62.1}, "static_permittivity's_principal_values": {"r²SCAN+rVV10": [18.7, 68.7, 96.1], "r²SCAN": [19.3, 78.0, 120.6], "PBEsol": [20.2, 77.4, 107.2], "LDA": [20.4, 60.8, 67.4], "HSE06": [18.8, 69.0, 98.4]}, "mean_optical_permittivity": {"r²SCAN+rVV10": 5.89, "r²SCAN": 5.82, "PBEsol": 6.6, "LDA": 6.79, "HSE06": 5.41}, "Hill_bulk_and_shear_moduli_GPa": {"r²SCAN+rVV10": [188, 63]}, "gap_eV": {"r²SCAN+rVV10": 0.94, "r²SCAN": 0.97, "PBEsol": 0.69, "LDA": 0.61, "HSE06": 1.5}, "lattice_constants_A": {"r²SCAN+rVV10": [5.164, 5.051, 5.058], "r²SCAN": [5.191, 5.066, 5.072], "PBEsol": [5.147, 5.044, 5.052], "LDA": [5.087, 5.004, 5.013], "HSE06": [5.171, 5.055, 5.061]}, "share_of_Hf_and_Zr_with_eight_bonds_of_those_that_vacancies_allow": {"r²SCAN+rVV10": 1.0, "r²SCAN": 1.0, "PBEsol": 1.0, "LDA": 1.0, "HSE06": 1.0}, "what_explains_them_in_r²SCAN+rVV10": {"volume_per_cation_site_A3": 32.99, "density_g_per_cm3": 8.298, "by_element": {"Hf": {"coordination": 6.5, "bond_A": 2.133, "bader_charge_e": 2.73, "mean_born_charge_e": 5.48, "shift_against_O_pm_per_MV_per_cm": 2.9}, "Zr": {"coordination": 6.2, "bond_A": 2.161, "bader_charge_e": 2.41, "mean_born_charge_e": 4.86, "shift_against_O_pm_per_MV_per_cm": 2.47}, "O": {"coordination": 3.4, "bond_A": 2.146, "bader_charge_e": -1.37, "mean_born_charge_e": -2.76}}, "largest_shear_stress_that_the_held_shape_leaves_GPa": 0.4, "anions'_mean_tetragonal_shift_along_a_b_c_A": [0.26, 0.01, 0.01], "vacancies'_and_guest_anions'_sites": [{"what": "anion vacancy", "bonded_sites": ["Hf", "Zr", "Zr", "Zr"], "nearest_vacancy_A": 2.6}, {"what": "anion vacancy", "bonded_sites": ["Zr", "Zr", "Zr", "Zr"], "nearest_vacancy_A": 2.6}, {"what": "anion vacancy", "bonded_sites": ["Zr", "Zr", "Zr", "Zr"], "nearest_vacancy_A": 4.0}, {"what": "anion vacancy", "bonded_sites": ["Hf", "Zr", "Zr", "Zr"], "nearest_vacancy_A": 4.4}], "effective_polar_frequency_per_cm": 178, "ions'_part_of_the_permittivity_33": {"linear": 66.7, "between fields of ±1 MV/cm": 66.7}}}, "monoclinic (P2₁/c)": {"mean_static_permittivity": {"r²SCAN+rVV10": 19.4, "r²SCAN": 19.7, "PBEsol": 20.6, "LDA": 19.8, "HSE06": 18.7}, "static_permittivity's_principal_values": {"r²SCAN+rVV10": [16.3, 19.8, 22.2], "r²SCAN": [16.6, 20.0, 22.6], "PBEsol": [17.4, 20.8, 23.7], "LDA": [16.8, 20.0, 22.8], "HSE06": [15.9, 18.9, 21.4]}, "mean_optical_permittivity": {"r²SCAN+rVV10": 5.77, "r²SCAN": 5.71, "PBEsol": 6.43, "LDA": 6.54, "HSE06": 5.21}, "Hill_bulk_and_shear_moduli_GPa": {"r²SCAN+rVV10": [162, 94]}, "gap_eV": {"r²SCAN+rVV10": 0.97, "r²SCAN": 0.94, "PBEsol": 0.73, "LDA": 0.73, "HSE06": 1.41}, "lattice_constants_A": {"r²SCAN+rVV10": [5.221, 5.089, 5.218], "r²SCAN": [5.265, 5.116, 5.214], "PBEsol": [5.228, 5.09, 5.207], "LDA": [5.168, 5.043, 5.175], "HSE06": [5.274, 5.123, 5.193]}, "what_explains_them_in_r²SCAN+rVV10": {"angles_deg": [90.0, 90.0, 98.8], "volume_per_cation_site_A3": 34.25, "density_g_per_cm3": 7.992, "by_element": {"Hf": {"coordination": 6.7, "bond_A": 2.128, "bader_charge_e": 2.69, "mean_born_charge_e": 5.33, "shift_against_O_pm_per_MV_per_cm": 0.5}, "Zr": {"coordination": 6.0, "bond_A": 2.135, "bader_charge_e": 2.4, "mean_born_charge_e": 4.77, "shift_against_O_pm_per_MV_per_cm": 0.52}, "O": {"coordination": 3.4, "bond_A": 2.132, "bader_charge_e": -1.36, "mean_born_charge_e": -2.69}}, "largest_shear_stress_that_the_held_shape_leaves_GPa": 0.3, "vacancies'_and_guest_anions'_sites": [{"what": "anion vacancy", "bonded_sites": ["Zr", "Zr", "Zr", "Zr"], "nearest_vacancy_A": 2.5}, {"what": "anion vacancy", "bonded_sites": ["Zr", "Zr", "Zr"], "nearest_vacancy_A": 2.5}, {"what": "anion vacancy", "bonded_sites": ["Zr", "Zr", "Zr"], "nearest_vacancy_A": 2.7}, {"what": "anion vacancy", "bonded_sites": ["Hf", "Zr", "Zr", "Zr"], "nearest_vacancy_A": 3.6}], "effective_polar_frequency_per_cm": 354, "ions'_part_of_the_permittivity_33": {"linear": 14.1, "between fields of ±1 MV/cm": 14.1}}}}, "changes": {"from": "Hf0.5Zr0.5O2, stress-free", "the polar phase's mean static permittivity": {"r²SCAN+rVV10": 0.0, "r²SCAN": -0.1, "PBEsol": -0.1, "LDA": 0.2, "HSE06": -0.2, "methods_agree_on_the_sign": "too close to tell"}, "the polar phase's e33, in C/m²": {"r²SCAN+rVV10": -0.69, "r²SCAN": -0.61, "PBEsol": -0.67, "LDA": -0.79, "HSE06": -0.53, "methods_agree_on_the_sign": "yes"}, "the polar phase's d33 with its plane clamped, in pm/V": {"r²SCAN+rVV10": -3.3, "r²SCAN": -2.7, "PBEsol": -3.36, "LDA": -4.11, "HSE06": -2.23, "methods_agree_on_the_sign": "yes"}, "the tetragonal phase's mean static permittivity": {"r²SCAN+rVV10": 1.0, "r²SCAN": -4.7, "PBEsol": 4.8, "LDA": 3.3, "HSE06": -0.8, "methods_agree_on_the_sign": "no"}, "the monoclinic phase's mean static permittivity": {"r²SCAN+rVV10": 0.9, "r²SCAN": 0.9, "PBEsol": 1.2, "LDA": 1.3, "HSE06": 0.6, "methods_agree_on_the_sign": "yes"}}, "r²SCAN+rVV10_structure_of_the_polar_phase": {"cell_A": [[10.492, 0.0, 0.0], [0.0, 10.085, 0.0], [0.0, 0.0, 10.039]], "fractional_positions": {"Hf": "0.9837 0.9937 0.9983; 0.9822 0.9893 0.5011; 0.0183 0.7596 0.2497; 0.9846 0.4897 0.4978; 0.0159 0.2580 0.7505; 0.7336 0.7569 0.5006; 0.7330 0.2575 0.5003; 0.5176 0.7588 0.7506; 0.5186 0.7579 0.2467; 0.4847 0.4924 0.9988; 0.4838 0.4915 0.4996; 0.5160 0.2609 0.7484; 0.2660 0.9915 0.2504; 0.2336 0.7601 0.9988; 0.2346 0.7596 0.4999; 0.2321 0.2603 0.0008", "Zr": "0.0165 0.7556 0.7495; 0.9857 0.4897 0.0064; 0.0123 0.2592 0.2526; 0.7646 0.9904 0.7540; 0.7656 0.9897 0.2507; 0.7391 0.7608 0.0026; 0.7665 0.4916 0.7517; 0.7670 0.4916 0.2494; 0.7331 0.2574 0.9997; 0.4814 0.9929 0.9982; 0.4837 0.9900 0.4998; 0.5151 0.2588 0.2509; 0.2646 0.9917 0.7481; 0.2666 0.4911 0.7485; 0.2684 0.4947 0.2486; 0.2314 0.2571 0.4970", "O": "0.8801 0.8535 0.6305; 0.8696 0.8493 0.3754; 0.8839 0.8528 0.1181; 0.9339 0.5888 0.8173; 0.8161 0.5859 0.5611; 0.9427 0.5833 0.3120; 0.8153 0.5819 0.0649; 0.8707 0.3529 0.8812; 0.8825 0.3529 0.6246; 0.8686 0.3519 0.3696; 0.9353 0.0859 0.8153; 0.8152 0.0866 0.5614; 0.9376 0.0815 0.3142; 0.8127 0.0857 0.0656; 0.6210 0.8951 0.8820; 0.6309 0.8938 0.6241; 0.6177 0.8960 0.3668; 0.6875 0.6654 0.8101; 0.5654 0.6614 0.5657; 0.6879 0.6639 0.3167; 0.5661 0.6641 0.0644; 0.6171 0.3970 0.8748; 0.6321 0.3954 0.6244; 0.6165 0.3939 0.3761; 0.6353 0.3935 0.1245; 0.6849 0.1657 0.8130; 0.5646 0.1628 0.5650; 0.6857 0.1616 0.3171; 0.5653 0.1577 0.0703; 0.3668 0.8543 0.8734; 0.3825 0.8516 0.6244; 0.3677 0.8533 0.3733; 0.3861 0.8572 0.1247; 0.4371 0.5880 0.8154; 0.3162 0.5885 0.5643; 0.4399 0.5876 0.3145; 0.3164 0.5901 0.0629; 0.3685 0.3541 0.8746; 0.3830 0.3544 0.6235; 0.3626 0.3588 0.3745; 0.3836 0.3559 0.1226; 0.4364 0.0879 0.8114; 0.3135 0.0838 0.5629; 0.4331 0.0891 0.3167; 0.3116 0.0898 0.0659; 0.1128 0.8932 0.8756; 0.1318 0.8936 0.6236; 0.1189 0.8961 0.3748; 0.1338 0.8969 0.1250; 0.1877 0.6619 0.8171; 0.0657 0.6601 0.5630; 0.1855 0.6622 0.3179; 0.0676 0.6640 0.0679; 0.1190 0.3950 0.8733; 0.1302 0.3966 0.6164; 0.1302 0.3951 0.1324; 0.1857 0.1631 0.8155; 0.0644 0.1579 0.5695; 0.1851 0.1643 0.3125; 0.0609 0.1675 0.0584"}}, "run_times": ["one phase's search with PET-MAD, and its r²SCAN+rVV10 relaxations in our DFT code, 3 runs (96 atoms): 60 to 85 s each on 4 vCPUs (AMD EPYC).", "r²SCAN+rVV10 single points in our DFT code with a vacancy on each distinct site, and relaxations with steps from PET-MAD, 4 runs (94 to 95 atoms): 2,392 to 3,809 s each on 4 vCPUs (AMD EPYC).", "r²SCAN+rVV10 single points in our DFT code with a vacancy on each distinct site, and relaxations with steps from PET-MAD, 8 runs (92 to 94 atoms): 1,393 to 1,911 s each on 8 vCPUs (AMD EPYC).", "r²SCAN+rVV10 relaxations and responses to fields and strains, for 3 phases, in our DFT code (92 atoms): 243 s on one H200.", "the phases relaxed again in r²SCAN, in our DFT code, with steps from PET-MAD (92 atoms): 477 s on 8 vCPUs (AMD EPYC).", "r²SCAN relaxations and responses to fields and strains, for 3 phases, in our DFT code (92 atoms): 141 s on one H200.", "the phases relaxed again in PBEsol, in our DFT code, with steps from PET-MAD (92 atoms): 279 s on 8 vCPUs (AMD EPYC).", "PBEsol relaxations and responses to fields and strains, for 3 phases, in our DFT code (92 atoms): 139 s on one H200.", "the phases relaxed again in LDA, in our DFT code, with steps from PET-MAD (92 atoms): 339 s on 8 vCPUs (AMD EPYC).", "LDA relaxations and responses to fields and strains, for 3 phases, in our DFT code (92 atoms): 82 s on one H200.", "HSE06 relaxations and responses to fields and strains, for 3 phases, in our DFT code (92 atoms): 525 s on one H200."]}